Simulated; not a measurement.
{"formula": "LaYO2Se", "space_group": "P2_1/m", "property": "effective masses", "method": {"name": "r²SCAN without spin–orbit coupling or phonons, as the bare bands' conductivity masses, averaged over each edge's carriers at 300 K", "program": "The DFT code and BoltzTraP2 26.3.1", "known_error": "In our tests against HSE06 with spin–orbit coupling, r²SCAN's mean masses were 8% off for the electrons of 12 semiconductors and 13% off for the holes of nine, which were mostly too light."}, "notes": ["A carrier's mass is the harmonic mean over directions.", "The distance to the next band is the least at one k-point, among the states within 0.1 eV of the edge.", "Coordinates of k are in the reciprocal axes of the conventional cell.", "The remaining notes are on the crystal's structure and ground state.", "The gap in r²SCAN is typically 20 to 30% too narrow, by our tests."], "values": {"electron_mass_mₑ": 1.1, "electron_masses_by_direction_mₑ": {"at 13° from c": 0.86, "along b": 1.1, "at 13° from the normal to the bc plane": 1.2}, "electron_density_of_states_mass_mₑ": 1.6, "effective_density_of_conduction_states_at_300_K_per_cm3": 5.1e+19, "conduction_bottom_at": "near k = (0.5, 0.42, −0.5)", "distance_to_the_next_conduction_band_eV": 0.0, "hole_mass_mₑ": 0.85, "hole_masses_by_direction_mₑ": {"along b": 0.36, "at 2° from [101]": 2.0, "at 7° from [10−1]": 3.8}, "hole_density_of_states_mass_mₑ": 1.3, "effective_density_of_valence_states_at_300_K_per_cm3": 3.8e+19, "valence_top_at": "zone-boundary point k = (0.5, 0, −0.5)", "distance_to_the_next_valence_band_eV": 0.27}, "structure": {"cell": {"a": 6.674, "b": 4.107, "c": 7.815, "beta": 108.38}, "sites": [["La", "2e", 0.1919, 0.25, 0.4282], ["Y", "2e", 0.1709, 0.25, 0.9204], ["O", "2e", 0.9855, 0.25, 0.6299], ["O", "2e", 0.9853, 0.25, 0.1117], ["Se", "2e", 0.549, 0.25, 0.2466]], "relaxed_in": "r²SCAN", "starting_structure": "a calculated one from the Alexandria database"}, "ground_state": {"method": "r²SCAN", "program": "dft", "energy_above_hull_meV_per_atom": 16, "magnetic_order": "none"}, "run_times": {"this_property": ["r²SCAN single point with band energies (10 atoms, 50 k-points, bands at 80 k-points): 18 s on 4 vCPUs (AMD EPYC).", "r²SCAN single point with band energies, 4 runs (10 atoms, 50 k-points): from 14 s (bands at 255 k-points) to 18 s (bands at 320 k-points) on 16 vCPUs (AMD EPYC), summing to 62 s.", "BoltzTraP2, band interpolation and Boltzmann transport (10 atoms, 4 bands, 579 irreducible k-points): 6 s on 4 vCPUs (AMD EPYC).", "Together these used 18 vCPU-minutes."]}}